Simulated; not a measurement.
{"formula": "TmOsB4", "space_group": "Pbam", "property": "optical response and colour of a metal", "method": {"name": "r²SCAN", "program": "our DFT code", "known_error": "In our tests on 21 metals, its reflectance near 633 nm missed the measured one by 4 percentage points in the median, but by 19 to 28 in copper, TiN and AuAl₂, and in an earlier test by 38 in VN."}, "notes": ["The spectrum is that of independent particles, without local fields or spin–orbit coupling. The free electrons' damping isn't calculated, but taken as 0.1 eV. The transitions between bands are smeared by 0.1 eV, and their lifetimes, which would smooth peaks and dips, are left out.", "A reflectance is a flat surface's at normal incidence, and the colour is that of its mirror reflection in daylight. They and ε are means over polarisations. The film is free-standing and has that mean ε, and the sunlight is AM1.5G. The sphere is far smaller than the wavelength, and a value for a range is a mean over photon energy. The dip is the lowest clear local minimum from 390 to 750 nm, and its place is only rough.", "The 4f electrons of Tm are held in the core, so every transition from or to them is missing.", "The lowest plasmon is taken as the first energy at which ε₁ rises through zero with an ε₂ under 2, or under 5 if that zero is sharp. The strongest peak of energy loss can lie far higher. Over 8 eV ε₁ often grazes zero, so the plasmon can be many eV wide, and another zero could have counted. Its energy hasn't been tested against measurement.", "The remaining notes are on the crystal's structure and ground state.", "Tm is calculated as trivalent, with its 4f electrons held in the core, so their moment and levels are left out. Its PAW file is pslibrary's, regenerated with an added f projector that was set by agreement with VASP.", "The ground state's values with spin–orbit coupling are our DFT code's without it, plus the changes that VASP finds in r²SCAN, since our DFT code can't add it with our PAW files that hold 4f electrons in the core."], "values": {"unscreened_plasma_energy_of_free_electrons_eV": 3.0, "least_unscreened_plasma_energy_over_polarisations_eV": 2.71, "polarisation_of_plasmon_and_onset": "along a", "lowest_plasmon_eV": 22.11, "interband_onset_eV": null, "reflectance_percent": {"450 nm": 41, "550 nm": 39, "633 nm": 38, "650 nm": 38}, "permittivity_at_633_nm": {"ε1": 9.1, "ε2": 11}, "dip_in_reflectance": {"wavelength_nm": 690, "reflectance_percent": 37}, "interband_ε2": {"0.5 eV": 34, "0.75 eV": 24, "1 eV": 18, "1.25 eV": 17, "1.5 eV": 14, "2 eV": 11, "3 eV": 12, "5 eV": 12}, "colour_CIELAB": {"L*": 69, "a*": 1, "b*": -2, "C*": 2}, "sunlight_absorbed_by_an_opaque_piece_percent": 55, "daylight_through_a_10_nm_film_percent": 35, "width_of_hyperbolic_range_eV": 0.0, "absorption_of_a_small_sphere_in_water_um2_per_um3": {"400 to 700 nm": 11, "700 to 1350 nm": 6.8}, "mean_interband_ε2_from_800_to_2500_nm": 20}, "structure": {"cell": {"a": 5.911, "b": 11.434, "c": 3.539}, "sites": [["Tm", "4g", 0.1286, 0.1501, 0], ["Os", "4g", 0.142, 0.4061, 0], ["B", "4h", 0.0242, 0.692, 0.5], ["B", "4h", 0.1129, 0.5472, 0.5], ["B", "4h", 0.1357, 0.9703, 0.5], ["B", "4h", 0.2091, 0.814, 0.5]], "relaxed_in": "r²SCAN", "starting_structure": "a calculated one from the Materials Project"}, "ground_state": {"method": "r²SCAN", "program": "our DFT code", "energy_above_hull_meV_per_atom": 0, "magnetic_order_without_4f_moments": "none"}, "notes_on_the_results": {"notes": ["The free electrons' plasma energy is 3.00 eV (3.1 along a, 3.1 along b and 2.7 along c). The plasmon is given for light polarised along a, where the crystal conducts best. That polarisation's ε₁ first rises through zero at 0.74 eV, but with an ε₂ of 22 that is too damped to count as a plasmon. The lowest zero that is sharp, or has little loss, is the plasmon at 22.11 eV.", "Up to 8 eV, the mean ε₂ of the transitions between bands has a local peak of 13 at 3.5 eV. For light polarised along a, the ε₂ of the transitions between bands is already over 1 at 0.3 eV, the lowest energy that is looked at, so no onset is given. A clear window, in which it stays under 1 just above the plasmon, is looked for only where the plasmon lies under 5 eV.", "At 633 nm, depending on the polarisation, it reflects 35% along a, 36% along b and 44% along c, a contrast of 8 points by the unrounded values.", "Between 0.5 and 5 eV, a small sphere of it in water absorbs with its most prominent peak at 1.65 eV, where its cross-section for each volume is 10 μm² per μm³ and ε is 2.2 + 11i for the polarisation that absorbs most. By 5 eV that cross-section has risen further, to 34. The sphere's plasmon needs ε₁ near −3.5 and a small ε₂.", "From 5.43 eV to 8 eV, the highest that is looked at, ε₁ is negative for one polarisation and positive for another, and that is the widest of several such stretches. But to count as hyperbolic it has to be larger in size than ε₂ in both, and no such range is 0.05 eV wide. Within that stretch it comes nearest at 6.36 eV, where ε is 1.9 + 7.2i along a, 3.0 + 6.9i along b and −2.2 + 10i along c."]}, "run_times": {"this_property": ["Our DFT code, r²SCAN single point with independent-particle optics (24 atoms, 252 k-points, 121 empty bands): 12 min on 16 vCPUs (AMD EPYC)."]}}